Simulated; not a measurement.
{"material": "amorphous B₁O₀.₉₁N₀.₃₉ on 4H-SiC", "family": "amorphous insulators on GaN and silicon carbide", "design": {"channel": "4H-SiC", "host": "B", "guest": null, "share": 0.4, "nitrogen": 0.3}, "what": "one periodic stack of amorphous B₁O₀.₉₁N₀.₃₉ and 4H-SiC(0001), with two interfaces", "formula": "B58C120H24N26O60Si120", "method": "Quenched from the melt with the learned potential PET-MAD, and partly relaxed in r²SCAN with the channel's inner planes held. The barriers use this stack's line-up, HSE06 edges for the channel, and dielectric-dependent PBE0 edges for the vibrating glass. The channel is two mirrored halves, whose backs are capped with hydrogen and face each other across a gap.", "check_against_measurements": {"summary": "Barriers for holes were compared with 18 photoemission values from three groups, mostly of simple oxides on GaN. A change of insulator within one group's values was 0.63 eV off, against 1.03 eV for predicting no change, but among the metal oxides alone it was hardly better than predicting no change. Barriers for electrons failed the same check (1.6 eV off, no better than no change), and oxynitrides, the interface's own dipole and the other properties are unchecked.", "properties": {"barrier for holes": {"bar": "missed, with an error in a change of 0.63 eV, where 0.5 was allowed and predicting no change gives 1.03", "least_change_taken_as_resolved": "0.65 eV"}}, "failed": {"barrier for electrons": "an error in a change of 1.63 eV, against a bar of 0.50 and 1.60 for predicting no change"}}, "known_limit": "Against 12 measured cases on GaN and SiC, ten of this method's conduction edges were within about 0.8 eV, as often high as low. MgO's was about 3 eV too low, and that of an oxide of Al and Ti 1.5 eV too high. So a change in the barrier for electrons between insulators was no better than predicting none.", "caveats": ["By our own rule, a cell is partly crystallised if its cations' strongest Bragg peak is over half a perfect crystal's. Glassy ones have 0.15 to 0.4 of it, and some lie between.", "The hybrid's gaps of these glasses can miss those of real films by about 2 eV either way. Silica's is 9.9 eV against a measured 8.9 (Afanas'ev and Stesmans, 2000), and MgO's barriers on GaN are 2.3 eV for holes and 0.1 for electrons, against a measured 1.2 and 2.8 (Supardan and colleagues, 2019)."], "quench_ps": 13.8, "partly_crystallised": false, "strongest_bragg_peak_of_the_cations": 0.179, "barriers_ev": {"electrons": 3.887, "holes": 1.083}, "r2scan_gap_at_one_k_point_ev": 1.1, "largest_force_left_ev_angstrom": 0.131, "structure_from_learned_potential": {"lattice_angstrom": [[9.228, 5.328, 0.0], [-9.228, 5.328, 0.0], [0.0, 0.0, 47.369]], "sites_fractional": [["Si", 0.003, 0.499, 0.579], ["Si", 0.1579, 0.8308, 0.5818], ["Si", 0.0073, 0.0087, 0.5774], ["Si", 0.1666, 0.336, 0.5791], ["Si", 0.3317, 0.666, 0.5798], ["Si", 0.3278, 0.1698, 0.5777], ["Si", 0.4947, 0.4994, 0.5788], ["Si", 0.67, 0.837, 0.5775], ["Si", 0.4922, 0.9999, 0.5781], ["Si", 0.6652, 0.3334, 0.5711], ["Si", 0.8363, 0.6689, 0.5773], ["Si", 0.8306, 0.1613, 0.5797], ["C", 0.1659, 0.6689, 0.5665], ["C", 0.3253, 0.9985, 0.5664], ["C", 0.1666, 0.1713, 0.563], ["C", 0.3333, 0.5043, 0.5646], ["C", 0.4991, 0.835, 0.5661], ["C", 0.499, 0.3342, 0.5648], ["C", 0.6653, 0.6657, 0.5667], ["C", 0.836, 0.0019, 0.5649], ["C", 0.6643, 0.1651, 0.5656], ["C", 0.8347, 0.4995, 0.5653], ["C", 0.9997, 0.8361, 0.565], ["C", 0.9956, 0.3302, 0.5665], ["Si", 0.167, 0.6675, 0.5261], ["Si", 0.3302, 0.9985, 0.5259], ["Si", 0.1664, 0.1674, 0.5246], ["Si", 0.3331, 0.501, 0.5254], ["Si", 0.499, 0.8329, 0.5257], ["Si", 0.4988, 0.3332, 0.5245], ["Si", 0.6659, 0.6667, 0.5257], ["Si", 0.8347, 0.001, 0.5252], ["Si", 0.6664, 0.1658, 0.5247], ["Si", 0.8345, 0.5003, 0.5246], ["Si", 0.0009, 0.8345, 0.5254], ["Si", 0.9997, 0.3323, 0.526], ["C", 0.1667, 0.5, 0.5122], ["C", 0.3333, 0.8333, 0.5122], ["C", 0.1667, 1.0, 0.5122], ["C", 0.3333, 0.3333, 0.5122], ["C", 0.5, 0.6667, 0.5122], ["C", 0.5, 0.1667, 0.5122], ["C", 0.6667, 0.5, 0.5122], ["C", 0.8333, 0.8333, 0.5122], ["C", 0.6667, 1.0, 0.5122], ["C", 0.8333, 0.3333, 0.5122], ["C", 0.0, 0.6667, 0.5122], ["C", 0.0, 0.1667, 0.5122], ["Si", 0.1667, 0.5, 0.4722], ["Si", 0.3333, 0.8333, 0.4722], ["Si", 0.1667, 1.0, 0.4722], ["Si", 0.3333, 0.3333, 0.4722], ["Si", 0.5, 0.6667, 0.4722], ["Si", 0.5, 0.1667, 0.4722], ["Si", 0.6667, 0.5, 0.4722], ["Si", 0.8333, 0.8333, 0.4722], ["Si", 0.6667, 1.0, 0.4722], ["Si", 0.8333, 0.3333, 0.4722], ["Si", 0.0, 0.6667, 0.4722], ["Si", 0.0, 0.1667, 0.4722], ["C", 0.1667, 0.6667, 0.4589], ["C", 0.3333, 0.0, 0.4589], ["C", 0.1667, 0.1667, 0.4589], ["C", 0.3333, 0.5, 0.4589], ["C", 0.5, 0.8333, 0.4589], ["C", 0.5, 0.3333, 0.4589], ["C", 0.6667, 0.6667, 0.4589], ["C", 0.8333, 0.0, 0.4589], ["C", 0.6667, 0.1667, 0.4589], ["C", 0.8333, 0.5, 0.4589], ["C", 0.0, 0.8333, 0.4589], ["C", 0.0, 0.3333, 0.4589], ["Si", 0.1667, 0.6667, 0.4191], ["Si", 0.3333, 0.0, 0.4191], ["Si", 0.1667, 0.1667, 0.4191], ["Si", 0.3333, 0.5, 0.4191], ["Si", 0.5, 0.8333, 0.4191], ["Si", 0.5, 0.3333, 0.4191], ["Si", 0.6667, 0.6667, 0.4191], ["Si", 0.8333, 0.0, 0.4191], ["Si", 0.6667, 0.1667, 0.4191], ["Si", 0.8333, 0.5, 0.4191], ["Si", 0.0, 0.8333, 0.4191], ["Si", 0.0, 0.3333, 0.4191], ["C", 1.0, 0.5, 0.4059], ["C", 0.1667, 0.8333, 0.4059], ["C", 0.0, 0.0, 0.4059], ["C", 0.1667, 0.3333, 0.4059], ["C", 0.3333, 0.6667, 0.4059], ["C", 0.3333, 0.1667, 0.4059], ["C", 0.5, 0.5, 0.4059], ["C", 0.6667, 0.8333, 0.4059], ["C", 0.5, 1.0, 0.4059], ["C", 0.6667, 0.3333, 0.4059], ["C", 0.8333, 0.6667, 0.4059], ["C", 0.8333, 0.1667, 0.4059], ["Si", 1.0, 0.5, 0.3659], ["Si", 0.1667, 0.8333, 0.3659], ["Si", 0.0, 0.0, 0.3659], ["Si", 0.1667, 0.3333, 0.3659], ["Si", 0.3333, 0.6667, 0.3659], ["Si", 0.3333, 0.1667, 0.3659], ["Si", 0.5, 0.5, 0.3659], ["Si", 0.6667, 0.8333, 0.3659], ["Si", 0.5, 1.0, 0.3659], ["Si", 0.6667, 0.3333, 0.3659], ["Si", 0.8333, 0.6667, 0.3659], ["Si", 0.8333, 0.1667, 0.3659], ["C", 0.1667, 0.6667, 0.3526], ["C", 0.3333, 0.0, 0.3526], ["C", 0.1667, 0.1667, 0.3526], ["C", 0.3333, 0.5, 0.3526], ["C", 0.5, 0.8333, 0.3526], ["C", 0.5, 0.3333, 0.3526], ["C", 0.6667, 0.6667, 0.3526], ["C", 0.8333, 0.0, 0.3526], ["C", 0.6667, 0.1667, 0.3526], ["C", 0.8333, 0.5, 0.3526], ["C", 0.0, 0.8333, 0.3526], ["C", 0.0, 0.3333, 0.3526], ["H", 0.1667, 0.6667, 0.33], ["H", 0.3333, 0.0, 0.33], ["H", 0.1667, 0.1667, 0.33], ["H", 0.3333, 0.5, 0.33], ["H", 0.5, 0.8333, 0.33], ["H", 0.5, 0.3333, 0.33], ["H", 0.6667, 0.6667, 0.33], ["H", 0.8333, 0.0, 0.33], ["H", 0.6667, 0.1667, 0.33], ["H", 0.8333, 0.5, 0.33], ["H", 0.0, 0.8333, 0.33], ["H", 0.0, 0.3333, 0.33], ["Si", 0.9998, 0.5018, 0.9993], ["Si", 0.1602, 0.8353, 0.999], ["Si", 0.0054, 0.0006, 0.0007], ["Si", 0.1624, 0.3283, 0.9997], ["Si", 0.3373, 0.6786, 0.9992], ["Si", 0.3261, 0.1674, 0.9994], ["Si", 0.4996, 0.5012, 0.9995], ["Si", 0.6619, 0.8353, 0.9996], ["Si", 0.5007, 0.0041, 0.001], ["Si", 0.6604, 0.3276, 0.9998], ["Si", 0.8401, 0.6803, 0.9982], ["Si", 0.8337, 0.167, 0.0076], ["C", 0.166, 0.6688, 0.0121], ["C", 0.3324, 0.0025, 0.0122], ["C", 0.1658, 0.1691, 0.0152], ["C", 0.3313, 0.5035, 0.0108], ["C", 0.5007, 0.8383, 0.0149], ["C", 0.4974, 0.3336, 0.0126], ["C", 0.6661, 0.6695, 0.0117], ["C", 0.8331, 0.9992, 0.0124], ["C", 0.6675, 0.1682, 0.0147], ["C", 0.8301, 0.5014, 0.0104], ["C", 0.9999, 0.8354, 0.0154], ["C", 0.9997, 0.3358, 0.0136], ["Si", 0.1667, 0.6676, 0.0525], ["Si", 0.3323, 0.0, 0.0526], ["Si", 0.1671, 0.1668, 0.0537], ["Si", 0.3332, 0.5007, 0.0523], ["Si", 0.4996, 0.8338, 0.0538], ["Si", 0.4992, 0.3335, 0.0529], ["Si", 0.6666, 0.6672, 0.0525], ["Si", 0.8332, 0.9988, 0.0537], ["Si", 0.6663, 0.1668, 0.0545], ["Si", 0.8329, 0.5011, 0.0521], ["Si", 0.0004, 0.8337, 0.0537], ["Si", 0.0008, 0.3344, 0.054], ["C", 0.1667, 0.5, 0.0663], ["C", 0.3333, 0.8333, 0.0663], ["C", 0.1667, 1.0, 0.0663], ["C", 0.3333, 0.3333, 0.0663], ["C", 0.5, 0.6667, 0.0663], ["C", 0.5, 0.1667, 0.0663], ["C", 0.6667, 0.5, 0.0663], ["C", 0.8333, 0.8333, 0.0663], ["C", 0.6667, 1.0, 0.0663], ["C", 0.8333, 0.3333, 0.0663], ["C", 0.0, 0.6667, 0.0663], ["C", 0.0, 0.1667, 0.0663], ["Si", 0.1667, 0.5, 0.1063], ["Si", 0.3333, 0.8333, 0.1063], ["Si", 0.1667, 1.0, 0.1063], ["Si", 0.3333, 0.3333, 0.1063], ["Si", 0.5, 0.6667, 0.1063], ["Si", 0.5, 0.1667, 0.1063], ["Si", 0.6667, 0.5, 0.1063], ["Si", 0.8333, 0.8333, 0.1063], ["Si", 0.6667, 1.0, 0.1063], ["Si", 0.8333, 0.3333, 0.1063], ["Si", 0.0, 0.6667, 0.1063], ["Si", 0.0, 0.1667, 0.1063], ["C", 0.1667, 0.6667, 0.1196], ["C", 0.3333, 0.0, 0.1196], ["C", 0.1667, 0.1667, 0.1196], ["C", 0.3333, 0.5, 0.1196], ["C", 0.5, 0.8333, 0.1196], ["C", 0.5, 0.3333, 0.1196], ["C", 0.6667, 0.6667, 0.1196], ["C", 0.8333, 0.0, 0.1196], ["C", 0.6667, 0.1667, 0.1196], ["C", 0.8333, 0.5, 0.1196], ["C", 0.0, 0.8333, 0.1196], ["C", 0.0, 0.3333, 0.1196], ["Si", 0.1667, 0.6667, 0.1595], ["Si", 0.3333, 0.0, 0.1595], ["Si", 0.1667, 0.1667, 0.1595], ["Si", 0.3333, 0.5, 0.1595], ["Si", 0.5, 0.8333, 0.1595], ["Si", 0.5, 0.3333, 0.1595], ["Si", 0.6667, 0.6667, 0.1595], ["Si", 0.8333, 0.0, 0.1595], ["Si", 0.6667, 0.1667, 0.1595], ["Si", 0.8333, 0.5, 0.1595], ["Si", 0.0, 0.8333, 0.1595], ["Si", 0.0, 0.3333, 0.1595], ["C", 1.0, 0.5, 0.1726], ["C", 0.1667, 0.8333, 0.1726], ["C", 0.0, 0.0, 0.1726], ["C", 0.1667, 0.3333, 0.1726], ["C", 0.3333, 0.6667, 0.1726], ["C", 0.3333, 0.1667, 0.1726], ["C", 0.5, 0.5, 0.1726], ["C", 0.6667, 0.8333, 0.1726], ["C", 0.5, 1.0, 0.1726], ["C", 0.6667, 0.3333, 0.1726], ["C", 0.8333, 0.6667, 0.1726], ["C", 0.8333, 0.1667, 0.1726], ["Si", 1.0, 0.5, 0.2126], ["Si", 0.1667, 0.8333, 0.2126], ["Si", 0.0, 0.0, 0.2126], ["Si", 0.1667, 0.3333, 0.2126], ["Si", 0.3333, 0.6667, 0.2126], ["Si", 0.3333, 0.1667, 0.2126], ["Si", 0.5, 0.5, 0.2126], ["Si", 0.6667, 0.8333, 0.2126], ["Si", 0.5, 1.0, 0.2126], ["Si", 0.6667, 0.3333, 0.2126], ["Si", 0.8333, 0.6667, 0.2126], ["Si", 0.8333, 0.1667, 0.2126], ["C", 0.1667, 0.6667, 0.2259], ["C", 0.3333, 0.0, 0.2259], ["C", 0.1667, 0.1667, 0.2259], ["C", 0.3333, 0.5, 0.2259], ["C", 0.5, 0.8333, 0.2259], ["C", 0.5, 0.3333, 0.2259], ["C", 0.6667, 0.6667, 0.2259], ["C", 0.8333, 0.0, 0.2259], ["C", 0.6667, 0.1667, 0.2259], ["C", 0.8333, 0.5, 0.2259], ["C", 0.0, 0.8333, 0.2259], ["C", 0.0, 0.3333, 0.2259], ["H", 0.1667, 0.6667, 0.2485], ["H", 0.3333, 0.0, 0.2485], ["H", 0.1667, 0.1667, 0.2485], ["H", 0.3333, 0.5, 0.2485], ["H", 0.5, 0.8333, 0.2485], ["H", 0.5, 0.3333, 0.2485], ["H", 0.6667, 0.6667, 0.2485], ["H", 0.8333, 0.0, 0.2485], ["H", 0.6667, 0.1667, 0.2485], ["H", 0.8333, 0.5, 0.2485], ["H", 0.0, 0.8333, 0.2485], ["H", 0.0, 0.3333, 0.2485], ["B", 0.1552, 0.1432, 0.958], ["O", 0.7775, 0.0268, 0.7583], ["N", 0.5793, 0.0065, 0.8377], ["O", 0.1543, 0.8038, 0.8929], ["O", 0.4328, 0.6794, 0.6598], ["B", 0.379, 0.7107, 0.8874], ["N", 0.1184, 0.0684, 0.7008], ["O", 0.6848, 0.7915, 0.6683], ["N", 0.0749, 0.3949, 0.9236], ["O", 0.3353, 0.6734, 0.6144], ["B", 0.6599, 0.3733, 0.7639], ["B", 0.0307, 0.7868, 0.8374], ["B", 0.2928, 0.4304, 0.7168], ["O", 0.9183, 0.6083, 0.7108], ["O", 0.1852, 0.2987, 0.7256], ["N", 0.1924, 0.3497, 0.614], ["O", 0.6963, 0.2445, 0.6456], ["O", 0.1425, 0.1931, 0.9235], ["B", 0.9747, 0.4263, 0.9394], ["N", 0.9146, 0.7817, 0.6545], ["B", 0.0949, 0.2854, 0.7952], ["N", 0.0745, 0.2307, 0.823], ["O", 0.1444, 0.23, 0.8748], ["O", 0.4589, 0.8407, 0.8769], ["B", 0.0503, 0.4522, 0.6368], ["O", 0.3543, 0.1677, 0.7561], ["O", 0.1049, 0.0804, 0.7508], ["B", 0.7985, 0.7857, 0.6604], ["O", 0.0372, 0.0264, 0.612], ["O", 0.8693, 0.7264, 0.9654], ["B", 0.2214, 0.9205, 0.6423], ["B", 0.2151, 0.0852, 0.7659], ["O", 0.5227, 0.253, 0.6724], ["B", 0.4565, 0.3338, 0.6732], ["B", 0.1511, 0.1466, 0.8967], ["N", 0.5276, 0.0064, 0.9641], ["B", 0.6172, 0.1443, 0.8503], ["N", 0.3006, 0.585, 0.898], ["O", 0.541, 0.4834, 0.6745], ["B", 0.3191, 0.34, 0.6156], ["N", 0.5161, 0.1729, 0.8645], ["B", 0.5946, 0.1491, 0.9508], ["O", 0.5817, 0.4459, 0.7633], ["N", 0.8999, 0.7746, 0.8278], ["O", 0.0133, 0.4844, 0.9657], ["B", 0.641, 0.9191, 0.7638], ["B", 0.7237, 0.3232, 0.9145], ["B", 0.109, 0.8935, 0.9043], ["B", 0.4272, 0.8626, 0.7407], ["N", 0.031, 0.0005, 0.9655], ["O", 0.0119, 0.5011, 0.6132], ["O", 0.4224, 0.6291, 0.7887], ["B", 0.2631, 0.8782, 0.7296], ["O", 0.4801, 0.0103, 0.612], ["B", 0.5636, 0.7996, 0.6588], ["O", 0.69, 0.3887, 0.8933], ["O", 0.34, 0.1538, 0.8249], ["B", 0.6466, 0.014, 0.8108], ["N", 0.7916, 0.1254, 0.6157], ["O", 0.6239, 0.6279, 0.835], ["B", 0.5693, 0.5113, 0.7398], ["N", 0.1239, 0.8259, 0.6191], ["B", 0.5118, 0.8601, 0.9616], ["N", 0.2735, 0.7512, 0.7389], ["B", 0.1229, 0.3065, 0.9368], ["B", 0.4656, 0.9513, 0.6384], ["N", 0.588, 0.8889, 0.7927], ["B", 0.1626, 0.649, 0.7552], ["B", 0.4762, 0.7532, 0.8037], ["O", 0.4628, 0.4622, 0.6125], ["O", 0.2583, 0.5158, 0.7012], ["O", 0.1647, 0.0307, 0.8915], ["O", 0.7959, 0.4435, 0.7736], ["B", 0.8387, 0.6747, 0.715], ["O", 0.6265, 0.2727, 0.9668], ["B", 0.668, 0.2997, 0.6693], ["B", 0.9687, 0.7605, 0.6285], ["B", 0.0107, 0.8518, 0.9546], ["O", 0.7657, 0.3833, 0.689], ["N", 0.515, 0.3746, 0.8532], ["B", 0.821, 0.2742, 0.8189], ["B", 0.1139, 0.2291, 0.8482], ["O", 0.1808, 0.0017, 0.7894], ["B", 0.2285, 0.0202, 0.8166], ["O", 0.5051, 0.5007, 0.9646], ["N", 0.3107, 0.1954, 0.613], ["B", 0.4709, 0.4329, 0.9404], ["N", 0.4448, 0.4863, 0.7228], ["B", 0.849, 0.135, 0.778], ["O", 0.6874, 0.86, 0.6118], ["B", 0.7637, 0.6972, 0.8314], ["B", 0.4834, 0.8658, 0.8481], ["B", 0.3434, 0.4922, 0.8], ["O", 0.2235, 0.3991, 0.7857], ["O", 0.0175, 0.4665, 0.6975], ["O", 0.3093, 0.2683, 0.6747], ["N", 0.5877, 0.9369, 0.6482], ["B", 0.8134, 0.2358, 0.6368], ["O", 0.8494, 0.4061, 0.9284], ["B", 0.5857, 0.3262, 0.8736], ["B", 0.6949, 0.9798, 0.6251], ["O", 0.3837, 0.4499, 0.8239], ["B", 0.1712, 0.0848, 0.625], ["O", 0.1322, 0.831, 0.9656], ["O", 0.5453, 0.8483, 0.7423], ["O", 0.8588, 0.6642, 0.6108], ["O", 0.3767, 0.7359, 0.9655], ["B", 0.1487, 0.5089, 0.9024], ["N", 0.7698, 0.1453, 0.8018], ["O", 0.0242, 0.6727, 0.8524], ["O", 0.4256, 0.7477, 0.8308], ["N", 0.41, 0.9908, 0.7372], ["O", 0.1504, 0.8709, 0.7165], ["O", 0.9908, 0.2293, 0.7745], ["O", 0.1668, 0.9077, 0.8347], ["B", 0.5573, 0.5368, 0.7012], ["O", 0.926, 0.4065, 0.8097], ["O", 0.9457, 0.3228, 0.6478], ["N", 0.1881, 0.0274, 0.6524], ["B", 0.9009, 0.4855, 0.6983], ["N", 0.0575, 0.5677, 0.771], ["O", 0.4444, 0.3781, 0.917], ["O", 0.3386, 0.9095, 0.6525], ["N", 0.1406, 0.2788, 0.9652], ["B", 0.0819, 0.6767, 0.8781], ["B", 0.4382, 0.2202, 0.8456], ["O", 0.634, 0.8466, 0.9653], ["O", 0.6003, 0.2323, 0.7541], ["O", 0.7521, 0.2623, 0.844], ["B", 0.9287, 0.4723, 0.7845], ["B", 0.5081, 0.4852, 0.838], ["O", 0.299, 0.1694, 0.9652], ["B", 0.3127, 0.6307, 0.6425], ["O", 0.0611, 0.548, 0.8882], ["O", 0.9112, 0.825, 0.7146], ["B", 0.0548, 0.9168, 0.71], ["B", 0.4575, 0.1328, 0.7488], ["O", 0.0097, 0.8504, 0.9245], ["N", 0.6842, 0.6004, 0.7194], ["B", 0.2083, 0.1201, 0.6762], ["B", 0.139, 0.157, 0.7254], ["O", 0.6324, 0.1799, 0.9229], ["B", 0.1485, 0.5068, 0.6852], ["N", 0.1721, 0.5426, 0.655]]}, "structure_after_r2scan": {"lattice_angstrom": [[9.228, 5.328, 0.0], [-9.228, 5.328, 0.0], [0.0, 0.0, 47.369]], "sites_fractional": [["Si", 0.007, 0.4941, 0.5802], ["Si", 0.1585, 0.8261, 0.5817], ["Si", 0.0068, 0.0044, 0.5776], ["Si", 0.1634, 0.3326, 0.5778], ["Si", 0.3357, 0.6659, 0.5802], ["Si", 0.3287, 0.1698, 0.5782], ["Si", 0.4936, 0.4983, 0.5789], ["Si", 0.6716, 0.8358, 0.5778], ["Si", 0.4941, 0.9999, 0.5786], ["Si", 0.6671, 0.3323, 0.5718], ["Si", 0.8367, 0.665, 0.5777], ["Si", 0.8322, 0.1593, 0.5786], ["C", 0.1679, 0.6662, 0.5667], ["C", 0.3265, 0.9978, 0.5668], ["C", 0.1665, 0.1687, 0.5631], ["C", 0.3325, 0.5015, 0.5643], ["C", 0.5013, 0.835, 0.5661], ["C", 0.5002, 0.3337, 0.5653], ["C", 0.6655, 0.6636, 0.5669], ["C", 0.8369, 0.999, 0.5644], ["C", 0.665, 0.1641, 0.5653], ["C", 0.837, 0.497, 0.5656], ["C", 0.9998, 0.8328, 0.565], ["C", 0.9956, 0.3275, 0.5649], ["Si", 0.1673, 0.6667, 0.5264], ["Si", 0.3303, 0.9984, 0.5262], ["Si", 0.166, 0.1666, 0.5247], ["Si", 0.3331, 0.501, 0.5254], ["Si", 0.4994, 0.8332, 0.5259], ["Si", 0.4991, 0.3331, 0.5248], ["Si", 0.6659, 0.6663, 0.5259], ["Si", 0.8351, 0.0004, 0.5251], ["Si", 0.6665, 0.1659, 0.5248], ["Si", 0.8349, 0.4996, 0.525], ["Si", 0.0007, 0.8339, 0.5256], ["Si", 0.9996, 0.332, 0.5255], ["C", 0.1667, 0.5, 0.5122], ["C", 0.3333, 0.8333, 0.5122], ["C", 0.1667, 1.0, 0.5122], ["C", 0.3333, 0.3333, 0.5122], ["C", 0.5, 0.6667, 0.5122], ["C", 0.5, 0.1667, 0.5122], ["C", 0.6667, 0.5, 0.5122], ["C", 0.8333, 0.8333, 0.5122], ["C", 0.6667, 1.0, 0.5122], ["C", 0.8333, 0.3333, 0.5122], ["C", 0.0, 0.6667, 0.5122], ["C", 0.0, 0.1667, 0.5122], ["Si", 0.1667, 0.5, 0.4722], ["Si", 0.3333, 0.8333, 0.4722], ["Si", 0.1667, 1.0, 0.4722], ["Si", 0.3333, 0.3333, 0.4722], ["Si", 0.5, 0.6667, 0.4722], ["Si", 0.5, 0.1667, 0.4722], ["Si", 0.6667, 0.5, 0.4722], ["Si", 0.8333, 0.8333, 0.4722], ["Si", 0.6667, 1.0, 0.4722], ["Si", 0.8333, 0.3333, 0.4722], ["Si", 0.0, 0.6667, 0.4722], ["Si", 0.0, 0.1667, 0.4722], ["C", 0.1667, 0.6667, 0.4589], ["C", 0.3333, 0.0, 0.4589], ["C", 0.1667, 0.1667, 0.4589], ["C", 0.3333, 0.5, 0.4589], ["C", 0.5, 0.8333, 0.4589], ["C", 0.5, 0.3333, 0.4589], ["C", 0.6667, 0.6667, 0.4589], ["C", 0.8333, 0.0, 0.4589], ["C", 0.6667, 0.1667, 0.4589], ["C", 0.8333, 0.5, 0.4589], ["C", 0.0, 0.8333, 0.4589], ["C", 0.0, 0.3333, 0.4589], ["Si", 0.1667, 0.6667, 0.4191], ["Si", 0.3333, 0.0, 0.4191], ["Si", 0.1667, 0.1667, 0.4191], ["Si", 0.3333, 0.5, 0.4191], ["Si", 0.5, 0.8333, 0.4191], ["Si", 0.5, 0.3333, 0.4191], ["Si", 0.6667, 0.6667, 0.4191], ["Si", 0.8333, 0.0, 0.4191], ["Si", 0.6667, 0.1667, 0.4191], ["Si", 0.8333, 0.5, 0.4191], ["Si", 0.0, 0.8333, 0.4191], ["Si", 0.0, 0.3333, 0.4191], ["C", 1.0, 0.5, 0.4059], ["C", 0.1667, 0.8333, 0.4059], ["C", 0.0, 0.0, 0.4059], ["C", 0.1667, 0.3333, 0.4059], ["C", 0.3333, 0.6667, 0.4059], ["C", 0.3333, 0.1667, 0.4059], ["C", 0.5, 0.5, 0.4059], ["C", 0.6667, 0.8333, 0.4059], ["C", 0.5, 1.0, 0.4059], ["C", 0.6667, 0.3333, 0.4059], ["C", 0.8333, 0.6667, 0.4059], ["C", 0.8333, 0.1667, 0.4059], ["Si", 1.0, 0.5, 0.3659], ["Si", 0.1667, 0.8333, 0.3659], ["Si", 0.0, 0.0, 0.3659], ["Si", 0.1667, 0.3333, 0.3659], ["Si", 0.3333, 0.6667, 0.3659], ["Si", 0.3333, 0.1667, 0.3659], ["Si", 0.5, 0.5, 0.3659], ["Si", 0.6667, 0.8333, 0.3659], ["Si", 0.5, 1.0, 0.3659], ["Si", 0.6667, 0.3333, 0.3659], ["Si", 0.8333, 0.6667, 0.3659], ["Si", 0.8333, 0.1667, 0.3659], ["C", 0.1667, 0.6667, 0.3526], ["C", 0.3333, 0.0, 0.3526], ["C", 0.1667, 0.1667, 0.3526], ["C", 0.3333, 0.5, 0.3526], ["C", 0.5, 0.8333, 0.3526], ["C", 0.5, 0.3333, 0.3526], ["C", 0.6667, 0.6667, 0.3526], ["C", 0.8333, 0.0, 0.3526], ["C", 0.6667, 0.1667, 0.3526], ["C", 0.8333, 0.5, 0.3526], ["C", 0.0, 0.8333, 0.3526], ["C", 0.0, 0.3333, 0.3526], ["H", 0.1667, 0.6667, 0.33], ["H", 0.3333, 0.0, 0.33], ["H", 0.1667, 0.1667, 0.33], ["H", 0.3333, 0.5, 0.33], ["H", 0.5, 0.8333, 0.33], ["H", 0.5, 0.3333, 0.33], ["H", 0.6667, 0.6667, 0.33], ["H", 0.8333, 0.0, 0.33], ["H", 0.6667, 0.1667, 0.33], ["H", 0.8333, 0.5, 0.33], ["H", 0.0, 0.8333, 0.33], ["H", 0.0, 0.3333, 0.33], ["Si", 0.0057, 0.5022, 0.9992], ["Si", 0.1615, 0.8327, 0.9993], ["Si", 0.0068, 0.9986, 0.0003], ["Si", 0.1636, 0.3257, 0.9997], ["Si", 0.3377, 0.6758, 0.9993], ["Si", 0.3285, 0.1659, 0.9996], ["Si", 0.5014, 0.4997, 0.9994], ["Si", 0.6631, 0.8326, 0.9996], ["Si", 0.5004, 0.0008, 0.0012], ["Si", 0.6614, 0.3256, 0.9996], ["Si", 0.8411, 0.6779, 0.998], ["Si", 0.834, 0.1659, 0.0076], ["C", 0.1685, 0.6685, 0.0128], ["C", 0.333, 0.0006, 0.0124], ["C", 0.1669, 0.1668, 0.0153], ["C", 0.3326, 0.5015, 0.0109], ["C", 0.5016, 0.8357, 0.0151], ["C", 0.4993, 0.3328, 0.0127], ["C", 0.6675, 0.6675, 0.0119], ["C", 0.8342, 0.998, 0.0122], ["C", 0.6675, 0.1664, 0.0149], ["C", 0.8329, 0.4997, 0.0098], ["C", 0.0003, 0.8332, 0.0154], ["C", 0.0007, 0.334, 0.0137], ["Si", 0.1671, 0.6676, 0.0526], ["Si", 0.3323, 0.9995, 0.0526], ["Si", 0.1671, 0.1662, 0.0537], ["Si", 0.3333, 0.5002, 0.0521], ["Si", 0.4996, 0.8332, 0.0537], ["Si", 0.4995, 0.3334, 0.0527], ["Si", 0.6669, 0.6668, 0.0524], ["Si", 0.8334, 0.9988, 0.0535], ["Si", 0.6663, 0.1666, 0.0545], ["Si", 0.8333, 0.5007, 0.0518], ["Si", 0.0005, 0.8334, 0.0536], ["Si", 0.0007, 0.3339, 0.0539], ["C", 0.1667, 0.5, 0.0663], ["C", 0.3333, 0.8333, 0.0663], ["C", 0.1667, 1.0, 0.0663], ["C", 0.3333, 0.3333, 0.0663], ["C", 0.5, 0.6667, 0.0663], ["C", 0.5, 0.1667, 0.0663], ["C", 0.6667, 0.5, 0.0663], ["C", 0.8333, 0.8333, 0.0663], ["C", 0.6667, 1.0, 0.0663], ["C", 0.8333, 0.3333, 0.0663], ["C", 0.0, 0.6667, 0.0663], ["C", 0.0, 0.1667, 0.0663], ["Si", 0.1667, 0.5, 0.1063], ["Si", 0.3333, 0.8333, 0.1063], ["Si", 0.1667, 1.0, 0.1063], ["Si", 0.3333, 0.3333, 0.1063], ["Si", 0.5, 0.6667, 0.1063], ["Si", 0.5, 0.1667, 0.1063], ["Si", 0.6667, 0.5, 0.1063], ["Si", 0.8333, 0.8333, 0.1063], ["Si", 0.6667, 1.0, 0.1063], ["Si", 0.8333, 0.3333, 0.1063], ["Si", 0.0, 0.6667, 0.1063], ["Si", 0.0, 0.1667, 0.1063], ["C", 0.1667, 0.6667, 0.1196], ["C", 0.3333, 0.0, 0.1196], ["C", 0.1667, 0.1667, 0.1196], ["C", 0.3333, 0.5, 0.1196], ["C", 0.5, 0.8333, 0.1196], ["C", 0.5, 0.3333, 0.1196], ["C", 0.6667, 0.6667, 0.1196], ["C", 0.8333, 0.0, 0.1196], ["C", 0.6667, 0.1667, 0.1196], ["C", 0.8333, 0.5, 0.1196], ["C", 0.0, 0.8333, 0.1196], ["C", 0.0, 0.3333, 0.1196], ["Si", 0.1667, 0.6667, 0.1595], ["Si", 0.3333, 0.0, 0.1595], ["Si", 0.1667, 0.1667, 0.1595], ["Si", 0.3333, 0.5, 0.1595], ["Si", 0.5, 0.8333, 0.1595], ["Si", 0.5, 0.3333, 0.1595], ["Si", 0.6667, 0.6667, 0.1595], ["Si", 0.8333, 0.0, 0.1595], ["Si", 0.6667, 0.1667, 0.1595], ["Si", 0.8333, 0.5, 0.1595], ["Si", 0.0, 0.8333, 0.1595], ["Si", 0.0, 0.3333, 0.1595], ["C", 1.0, 0.5, 0.1726], ["C", 0.1667, 0.8333, 0.1726], ["C", 0.0, 0.0, 0.1726], ["C", 0.1667, 0.3333, 0.1726], ["C", 0.3333, 0.6667, 0.1726], ["C", 0.3333, 0.1667, 0.1726], ["C", 0.5, 0.5, 0.1726], ["C", 0.6667, 0.8333, 0.1726], ["C", 0.5, 1.0, 0.1726], ["C", 0.6667, 0.3333, 0.1726], ["C", 0.8333, 0.6667, 0.1726], ["C", 0.8333, 0.1667, 0.1726], ["Si", 1.0, 0.5, 0.2126], ["Si", 0.1667, 0.8333, 0.2126], ["Si", 0.0, 0.0, 0.2126], ["Si", 0.1667, 0.3333, 0.2126], ["Si", 0.3333, 0.6667, 0.2126], ["Si", 0.3333, 0.1667, 0.2126], ["Si", 0.5, 0.5, 0.2126], ["Si", 0.6667, 0.8333, 0.2126], ["Si", 0.5, 1.0, 0.2126], ["Si", 0.6667, 0.3333, 0.2126], ["Si", 0.8333, 0.6667, 0.2126], ["Si", 0.8333, 0.1667, 0.2126], ["C", 0.1667, 0.6667, 0.2259], ["C", 0.3333, 0.0, 0.2259], ["C", 0.1667, 0.1667, 0.2259], ["C", 0.3333, 0.5, 0.2259], ["C", 0.5, 0.8333, 0.2259], ["C", 0.5, 0.3333, 0.2259], ["C", 0.6667, 0.6667, 0.2259], ["C", 0.8333, 0.0, 0.2259], ["C", 0.6667, 0.1667, 0.2259], ["C", 0.8333, 0.5, 0.2259], ["C", 0.0, 0.8333, 0.2259], ["C", 0.0, 0.3333, 0.2259], ["H", 0.1667, 0.6667, 0.2485], ["H", 0.3333, 0.0, 0.2485], ["H", 0.1667, 0.1667, 0.2485], ["H", 0.3333, 0.5, 0.2485], ["H", 0.5, 0.8333, 0.2485], ["H", 0.5, 0.3333, 0.2485], ["H", 0.6667, 0.6667, 0.2485], ["H", 0.8333, 0.0, 0.2485], ["H", 0.6667, 0.1667, 0.2485], ["H", 0.8333, 0.5, 0.2485], ["H", 0.0, 0.8333, 0.2485], ["H", 0.0, 0.3333, 0.2485], ["B", 0.1612, 0.1404, 0.9577], ["O", 0.84, 0.0162, 0.7572], ["N", 0.6393, 0.9877, 0.8367], ["O", 0.1719, 0.7961, 0.8961], ["O", 0.4579, 0.6882, 0.66], ["B", 0.4051, 0.6891, 0.8841], ["N", 0.198, 0.0574, 0.7036], ["O", 0.7085, 0.8153, 0.6702], ["N", 0.0962, 0.3977, 0.9237], ["O", 0.355, 0.6755, 0.6143], ["B", 0.7156, 0.3563, 0.759], ["B", 0.0155, 0.7857, 0.8439], ["B", 0.3486, 0.4172, 0.7149], ["O", 0.9749, 0.6063, 0.7001], ["O", 0.26, 0.2885, 0.7278], ["N", 0.18, 0.3476, 0.6138], ["O", 0.7373, 0.2668, 0.6445], ["O", 0.1594, 0.1913, 0.9246], ["B", 0.0004, 0.4305, 0.9405], ["N", 0.9205, 0.7811, 0.6536], ["B", 0.153, 0.2801, 0.7941], ["N", 0.1299, 0.2254, 0.822], ["O", 0.1586, 0.2113, 0.8756], ["O", 0.5004, 0.8177, 0.8747], ["B", 0.0976, 0.4113, 0.6321], ["O", 0.4096, 0.1304, 0.7634], ["O", 0.1703, 0.0714, 0.7531], ["B", 0.8131, 0.7957, 0.6612], ["O", 0.0395, 0.0192, 0.612], ["O", 0.8702, 0.725, 0.9653], ["B", 0.2263, 0.9089, 0.6413], ["B", 0.2646, 0.0551, 0.7696], ["O", 0.56, 0.2485, 0.675], ["B", 0.4938, 0.3288, 0.6716], ["B", 0.1756, 0.1416, 0.8984], ["N", 0.53, 0.0017, 0.9647], ["B", 0.6718, 0.1243, 0.8492], ["N", 0.3142, 0.5653, 0.8942], ["O", 0.5795, 0.4786, 0.6694], ["B", 0.3138, 0.3421, 0.6167], ["N", 0.5676, 0.1458, 0.8642], ["B", 0.6036, 0.1436, 0.9517], ["O", 0.6343, 0.4237, 0.7553], ["N", 0.8903, 0.7891, 0.8352], ["O", 0.0454, 0.4939, 0.9664], ["B", 0.7046, 0.9057, 0.7626], ["B", 0.7499, 0.3132, 0.9164], ["B", 0.1296, 0.8895, 0.9065], ["B", 0.4867, 0.8397, 0.7398], ["N", 0.0375, 0.9967, 0.9653], ["O", 0.0263, 0.4773, 0.6133], ["O", 0.4999, 0.6115, 0.788], ["B", 0.3167, 0.8537, 0.733], ["O", 0.4855, 0.0161, 0.6124], ["B", 0.5833, 0.8126, 0.6596], ["O", 0.721, 0.3708, 0.8936], ["O", 0.3727, 0.1043, 0.8274], ["B", 0.7078, 0.9982, 0.8097], ["N", 0.8009, 0.1249, 0.6142], ["O", 0.6364, 0.5886, 0.851], ["B", 0.6293, 0.5033, 0.7336], ["N", 0.1262, 0.817, 0.6186], ["B", 0.5129, 0.8554, 0.9619], ["N", 0.3344, 0.7258, 0.7371], ["B", 0.136, 0.3048, 0.9369], ["B", 0.4742, 0.9525, 0.6385], ["N", 0.6517, 0.8739, 0.7914], ["B", 0.2221, 0.618, 0.7523], ["B", 0.5441, 0.7366, 0.8022], ["O", 0.4537, 0.4639, 0.6126], ["O", 0.2927, 0.4804, 0.6983], ["O", 0.2013, 0.0313, 0.8959], ["O", 0.8545, 0.4354, 0.7669], ["B", 0.896, 0.6694, 0.7083], ["O", 0.6252, 0.2667, 0.9669], ["B", 0.7057, 0.2967, 0.6708], ["B", 0.9714, 0.7534, 0.6285], ["B", 0.0137, 0.8471, 0.9543], ["O", 0.8029, 0.3595, 0.6918], ["N", 0.526, 0.3268, 0.8572], ["B", 0.869, 0.2621, 0.8169], ["B", 0.1477, 0.2163, 0.8481], ["O", 0.2083, 0.9628, 0.792], ["B", 0.2438, 0.9858, 0.8198], ["O", 0.5118, 0.5014, 0.9646], ["N", 0.3054, 0.2009, 0.6132], ["B", 0.4884, 0.4322, 0.9407], ["N", 0.5034, 0.4908, 0.7185], ["B", 0.9076, 0.1255, 0.7768], ["O", 0.6933, 0.859, 0.6119], ["B", 0.7648, 0.6859, 0.8432], ["B", 0.5397, 0.8464, 0.8464], ["B", 0.4072, 0.4756, 0.7989], ["O", 0.2828, 0.3933, 0.7848], ["O", 0.0558, 0.4401, 0.6966], ["O", 0.3462, 0.2612, 0.6724], ["N", 0.5998, 0.9451, 0.6478], ["B", 0.844, 0.2381, 0.6364], ["O", 0.8679, 0.3998, 0.9322], ["B", 0.6179, 0.2938, 0.8743], ["B", 0.7044, 0.9829, 0.6246], ["O", 0.4395, 0.4222, 0.822], ["B", 0.1723, 0.0796, 0.6255], ["O", 0.1324, 0.8227, 0.9659], ["O", 0.6087, 0.8322, 0.7412], ["O", 0.8622, 0.6552, 0.6108], ["O", 0.3774, 0.7325, 0.9658], ["B", 0.1661, 0.503, 0.9008], ["N", 0.8255, 0.1328, 0.8004], ["O", 0.0004, 0.6694, 0.8597], ["O", 0.487, 0.7294, 0.8289], ["N", 0.4645, 0.9658, 0.7387], ["O", 0.1926, 0.8475, 0.7266], ["O", 0.0489, 0.2245, 0.7735], ["O", 0.1565, 0.8936, 0.8396], ["B", 0.6094, 0.5369, 0.6962], ["O", 0.9633, 0.3964, 0.807], ["O", 0.9763, 0.2969, 0.6473], ["N", 0.2006, 0.0207, 0.6512], ["B", 0.9452, 0.4676, 0.6954], ["N", 0.1128, 0.5409, 0.7676], ["O", 0.4683, 0.3741, 0.9177], ["O", 0.3434, 0.8975, 0.6518], ["N", 0.1414, 0.2728, 0.9655], ["B", 0.0851, 0.6713, 0.8812], ["B", 0.4694, 0.1766, 0.8476], ["O", 0.634, 0.8402, 0.9655], ["O", 0.6546, 0.2098, 0.7537], ["O", 0.8011, 0.2475, 0.8424], ["B", 0.9787, 0.4552, 0.7802], ["B", 0.532, 0.4461, 0.8434], ["O", 0.3051, 0.1685, 0.9655], ["B", 0.3379, 0.6267, 0.6425], ["O", 0.077, 0.5438, 0.888], ["O", 0.9726, 0.8185, 0.7119], ["B", 0.1185, 0.9049, 0.7134], ["B", 0.5116, 0.105, 0.7516], ["O", 0.0173, 0.8452, 0.9243], ["N", 0.7414, 0.595, 0.713], ["B", 0.252, 0.1123, 0.6762], ["B", 0.2145, 0.1477, 0.7279], ["O", 0.6588, 0.1712, 0.9251], ["B", 0.1836, 0.4782, 0.6832], ["N", 0.2051, 0.5172, 0.6532]]}, "definitions": "The barrier for holes is the channel's valence edge less the insulator's, and that for electrons is the insulator's conduction edge less the channel's. By our own rule, the glass's valence edge passes over one filled level for every 20 anions, which in oxides usually puts it 0.2 to 0.7 eV under the highest, and with nitrogen can put it further. Its conduction edge passes over up to as many empty levels that are spread over fewer than ten atoms.", "run_times": ["r²SCAN and HSE06 on the channel's crystal (8 atoms): 8 s on 16 vCPUs (Intel Xeon).", "melt, quench and vibrations of the glass with PET-MAD, 6 runs (136 atoms): 3,403 to 3,578 s each on 4 vCPUs (AMD EPYC).", "r²SCAN relaxation of the glass in the DFT code, 6 runs (136 atoms): 225 to 454 s each on 16 vCPUs (AMD EPYC).", "levels of the glass in the DFT code, once with HSE06 and twice with dielectric-dependent PBE0, 6 runs (136 atoms): 219 to 426 s each on 16 vCPUs (AMD EPYC, Intel Xeon).", "melt and quench of the insulator on the channel with PET-MAD, 10 runs (312 atoms): 802 to 2,754 s each on 16 vCPUs (AMD EPYC, Intel Xeon).", "r²SCAN relaxation of the stack in the DFT code, 10 runs (408 atoms): 180 to 572 s each on 16 vCPUs (Intel Xeon)."]}